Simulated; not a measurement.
{"formula": "BaCuSi", "space_group": "P4/nmm", "property": "relaxed structure and formation energy", "method": {"name": "r²SCAN+rVV10", "program": "dft", "known_error": "On layered crystals in our tests, it missed measured formation enthalpies by 0.08 eV per atom and volumes by 1.9% on average. Its competing phases and elements may have used any of our builds. Put on one zero, their energies agreed within 0.13 meV per atom in nine of ten, but about one magnetic run in fifty ended in another state."}, "notes": ["A learned potential took the relaxation's first steps, and DFT finished it. No distortion of lower symmetry was looked for, except any that an order of spins or orbitals brings, so the crystal may be unstable against one.", "The hull is built from a list of measured and predicted phases of these elements, in the same method. Most of those were relaxed by a learned potential and then loosely by DFT, which in a few left the potential's cell as it was.", "In our tests the cohesive energies of 22 transition metals missed by 0.4 eV per atom on average, and a compound carries its elements' errors in proportion.", "The states at the Fermi level are averaged over about 0.1 eV.", "The formation energy is relative to bcc Ba, fcc Cu and diamond Si."], "structure": {"origin_choice": 2, "cell": {"a": 4.166, "c": 9.623}, "sites": [["Ba", "2c", 0.25, 0.25, 0.2816], ["Cu", "2a", 0.75, 0.25, 0], ["Si", "2c", 0.25, 0.25, 0.8808]], "relaxed_in": "r²SCAN+rVV10", "before_relaxation": {"source": "a calculated one from the Alexandria database", "space_group": "P4/nmm", "origin_choice": 2, "cell": {"a": 4.233, "c": 9.574}, "sites": [["Ba", "2c", 0.25, 0.25, 0.2809], ["Cu", "2a", 0.75, 0.25, 0], ["Si", "2c", 0.25, 0.25, 0.8797]]}}, "values": {"formation_energy_eV_per_atom": -0.319, "energy_above_hull_meV_per_atom": 66, "cohesive_energy_eV_per_atom": 4.04, "band_gap_eV": 0.0, "states_at_fermi_level_per_eV_per_atom": 0.48, "unenhanced_sommerfeld_coefficient_mJ_per_K2_per_mol_of_atoms": 1.13, "density_g_per_cm3": 4.55, "volume_Å3_per_atom": 27.83, "magnetic_order": "none", "dimensions_of_bonding": 2, "is_polar": false, "nearest_neighbours_Å": {"Cu–Si": 2.38, "Ba–Si": 3.33}, "neighbours": {"Ba": "4 Si at 3.33 Å, 4 Cu at 3.42 Å and 4 Ba at 4.17 Å [1 more Si at 3.86 Å]", "Cu": "4 Si at 2.38 Å, 4 Cu at 2.95 Å and 4 Ba at 3.42 Å", "Si": "4 Cu at 2.38 Å and 4 Ba at 3.33 Å [1 more Ba at 3.86 Å]"}, "shortest_distances_of_other_pairs_Å": {"Si–Si": 3.73}, "lowest_mixture_of_other_formulas": [{"formula": "BaCu2Si", "space_group": "P6_3/mmc", "share_of_atoms": 0.593, "formation_energy_eV_per_atom": -0.294, "structure_is_from": "Alexandria"}, {"formula": "Ba2CuSi3", "space_group": "Fddd", "share_of_atoms": 0.222, "formation_energy_eV_per_atom": -0.515, "structure_is_by_analogy": true}, {"formula": "Ba3Si2", "space_group": "P4_32_12", "share_of_atoms": 0.185, "formation_energy_eV_per_atom": -0.518, "structure_is_by_analogy": true}], "energy_above_that_mixture_meV_per_atom": 66}, "notes_on_the_results": {"notes": ["The strongest bonds, judged by their lengths, form layers, and the shortest contact between those is Ba–Ba at 5.13 Å.", "Another structure of this formula, one from Alexandria in space group P2_13, lies 44 meV per atom below the crystal. That structure has a formation energy of −0.363 eV per atom and 23.8 Å³ per atom, and is listed with 12 atoms in its primitive cell. On its own mesh of k-points, that structure's gap is zero in r²SCAN+rVV10.", "No lower state came from starting with parallel spins. The first, coarse run had moments, which died in the relaxation."]}, "run_times": {"relaxation_and_ground_state": ["The learned potential PET-MAD, first guess at the structure, which DFT may not use (6 atoms): 14 s on 4 vCPUs (AMD EPYC).", "r²SCAN+rVV10 single point, 4 runs (6 atoms): from 11 s (196 k-points, light settings) to 24 s (196 k-points, spin-polarised, light settings) on 4 vCPUs (Intel Xeon), summing to 68 s.", "r²SCAN+rVV10 relaxation, 2 runs (6 atoms): 6 s (576 k-points, 4 steps) and 22 s (256 k-points, spin-polarised, 6 steps) on 16 vCPUs.", "r²SCAN+rVV10 single point with band energies (6 atoms, 256 k-points, bands at 144 k-points): 4 s on 16 vCPUs (AMD EPYC).", "Together these used 14 vCPU-minutes."]}}